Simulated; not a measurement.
{"formula": "YRh4ZnAl2", "space_group": "P4/mmm", "property": "electric field gradients and quadrupole couplings", "method": {"name": "r²SCAN", "program": "dft", "known_error": "In our tests on 74 crystals, 83 quadrupole couplings of various elements lay typically 10% from the measured ones, and within 25% four times in five, though small ones can be far off."}, "notes": ["The gradients are for atoms at rest. Vzz is the tensor's principal value of largest size. A coupling is the size of eQVzz/h, for the isotope's tabulated quadrupole moment Q (Stone, IAEA, INDC(NDS)-0833, 2021). A site's number counts its element's sites in the structure's order."], "caution": "Some of these results are doubtful; see the notes after them.", "structure": {"cell": {"a": 4.351, "c": 6.26}, "sites": [["Y", "1a", 0, 0, 0], ["Rh", "4i", 0, 0.5, 0.2692], ["Zn", "1d", 0.5, 0.5, 0.5], ["Al", "1b", 0, 0, 0.5], ["Al", "1c", 0.5, 0.5, 0]], "relaxed_in": "r²SCAN", "starting_structure": "a calculated one from the Open Quantum Materials Database"}, "values": {"sites": {"Y": {"Vzz_1e21_V_per_m2": 1.57, "asymmetry": 0.0}, "Rh": {"Vzz_1e21_V_per_m2": -3.37, "asymmetry": 0.03}, "Zn": {"Vzz_1e21_V_per_m2": 0.27, "asymmetry": 0.0, "isotope": "67Zn", "quadrupole_coupling_size_MHz": 0.807, "highest_NQR_line_MHz": 0.242}, "Al1": {"Vzz_1e21_V_per_m2": -0.73, "asymmetry": 0.0, "Vzz_axis": "along c", "isotope": "27Al", "quadrupole_coupling_size_MHz": 2.58, "highest_NQR_line_MHz": 0.775}, "Al2": {"Vzz_1e21_V_per_m2": 0.98, "asymmetry": 0.0, "Vzz_axis": "along c", "isotope": "27Al", "quadrupole_coupling_size_MHz": 3.46, "highest_NQR_line_MHz": 1.04}}}, "ground_state": {"method": "r²SCAN", "program": "dft", "energy_above_hull_meV_per_atom": 78, "magnetic_order": "none"}, "notes_on_the_results": {"notes": ["By Löwdin's projections, Al1's p orbital along the axis of Vzz holds 0.74 electrons, and the two across it 0.77 each on average; Al2's p orbital along the axis of Vzz holds 0.78 electrons, and the two across it 0.76 each on average. These counts move charge from anions to cations, so they compare only between sites with like neighbours, and to about 0.03 electron. In our tests an imbalance of under 0.2 electron followed the gradient poorly.", "At Y, Rh and Zn, a coarser mesh of k-points may change the gradient by up to a quarter, or by 0.04 × 10²¹ V/m² where it is small."]}, "run_times": {"this_property": ["r²SCAN single point with electric field gradients (8 atoms, 3,388 k-points): 7 s on 16 vCPUs (AMD EPYC).", "r²SCAN single point with electric field gradients (8 atoms, 1,620 k-points): 29 s on 4 vCPUs (AMD EPYC).", "r²SCAN single point (8 atoms, 720 k-points): 25 s on 4 vCPUs (AMD EPYC).", "Together these used 5.5 vCPU-minutes."]}}